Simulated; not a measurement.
{"title": "HF turning OH into H₂O, with NH₃ as the proton's relay, on hydroxylated α-Al₂O₃(0001), with 15.3 bridging OH per nm²", "sort": "an anion's removal by an acid", "process": "chemical etching, by neutral molecules or atoms in a vacuum, with no ions, light or solvent", "equation": "*Al + *OH + HF(g) + NH₃(g) → *Al–F + H₂O(g) + NH₃(g)", "notation": "A star marks an atom that is bound to the rest of the solid, a dot a dangling bond, and (g) one molecule or atom in the gas.", "surface": "hydroxylated α-Al₂O₃(0001), with 15.3 bridging OH per nm².", "molecules": ["HF, hydrogen fluoride", "NH₃, ammonia"], "series": [{"series": "A molecule parts over two of the surface's atoms (the etchant: HF; the surface: hydroxylated α-Al₂O₃(0001), with 15.3 bridging OH per nm²; the atoms to which its halves are drawn: Al and OH)", "what_changes": "the proton's relay", "here": "NH₃"}, {"series": "A molecule parts over two of the surface's atoms (the etchant: HF; the proton's relay: NH₃; the atoms to which its halves are drawn: a cation and OH)", "what_changes": "the surface and its site", "here": "hydroxylated α-Al₂O₃(0001), with 15.3 bridging OH per nm²; Al and OH"}], "method": {"slab": "The slab was cut from the bulk crystal, with 4 Al–O₃–Al layers, of which the lowest is held. Each outer Al was replaced by three H. Its back is bare and relaxed. For this record DFT relaxed all but the 35 held atoms of the slab's 154 (Al₄₉H₂₁O₈₄), in a periodic cell of 12.58 by 12.58 Å at 120° (1.37 nm²) that is 22.5 Å high.", "dft": "Plane-wave PAW DFT, with a cutoff of 570 eV (around which the plane waves fade out), the Γ point alone, Gaussian smearing of 0.01 eV and a dipole correction. Each gas is one molecule in a box, at the same cutoff. Structures were converged on r²SCAN+rVV10's own forces, to 0.03 eV/Å unless a doubt says otherwise, by our optimiser, in which a learned potential only chooses the next point. Each energy is then a single point with a search for lower electronic states, magnetic ones included. The values in HSE06-D3(BJ), rev-vdW-DF2, RPBE and ωB97M-V are such single points on r²SCAN+rVV10's structures, and not those methods' own minima or saddles. RPBE has no dispersion term, so can put a state that dispersion binds, as it does a large adsorbed molecule, far too high.", "search": "Paths were searched with the potential PET-MAD (PET-MAD-S 1.6, learned from r²SCAN without spin), with D3(BJ) added. From 12 choices of reacting atoms it relaxed 166 poses with the bonds half made, tried to climb from 19 of them to saddles, and drove the bonds from 16 other starts, and found 15 paths, repeats included. The choices were of these sorts: over two bonded atoms; over two atoms that aren't bonded. 7 of the lowest paths were then tried in DFT. The record gives one that runs downhill from the gas if there is one, and otherwise the lowest, preferring those without side reactions. Each saddle has a negative curvature in DFT, and was followed down on both sides. A lower path, or another reaction altogether, may exist. Any barrier between the gas and the path's start wasn't searched for in DFT. Beside those counts, a second search from 35 new starts, with another learned potential, offered DFT two further paths. The lowest product was also sought by a second search, from new starts.", "zero_point_terms": "They are harmonic, from the vibrations of 11 atoms at and around the reacting bonds, with all the others held.", "warnings": "The optimiser's points go through the program's interface for dynamics, which can warn of a trajectory's energy whenever the search jumps to an unrelated structure. A real change of electronic state at a given structure shows against its single point, and is then listed as a doubt."}, "known_errors": ["This sort of step hasn't been checked against measurements. Where 17 saddles from the same search were set against experiments, mostly for small molecules on silicon and metals, r²SCAN+rVV10's energy from the gas was off by 0.38 eV on average (70% of their mean size), and too low in 16.", "In a random 44 steps with a whole barrier, a harder search from another seed moved that by a mean 0.04 eV (3%), and lowered no highest saddle by over 0.05 eV, but in two it found only a barrier 0.3 or 0.5 eV (5 or 48%) higher. Of eight with a partial or stray path, it lowered one by 1.05 eV (75% of those barriers' mean). Of 11 with no barrier, it gave a saddle in one. ", "Energies are electronic ones, extrapolated to no smearing, with no zero-point, thermal or entropy terms and no spin–orbit coupling. They hold for this slab and coverage, and the slab's size wasn't varied for this case."], "doubts": ["Some of these results are doubtful; see the notes after them."], "reacting_bonds": {"mechanism_searched": "The molecule's F goes to Al. Its H goes to OH, which leaves as H₂O. The proton goes by way of NH₃, which takes it and gives up one of its own.", "site_and_mechanism": "over two atoms that aren't bonded", "bonds_to_form": ["Al106–F155", "N157–H156", "O113–H158"], "bonds_to_break": ["F155–H156", "N157–H158"], "bonds_free_to_break_or_stay": ["O113–Al99", "O113–Al109"]}, "outcome": "Two saddles were found on the path. The step's largest rise is from the adsorbed complex to the products apart.", "values": [{"quantity": "barrier", "definition": "The energy of saddle 1 less that of the adsorbed complex. It's the path's largest rise from a minimum to a later saddle. The path itself starts 0.12 eV above the latter, and no barrier between those two was calculated.", "eV": {"r²SCAN+rVV10": 1.62, "HSE06-D3(BJ)": 1.75, "rev-vdW-DF2": 1.61, "RPBE": 1.88, "ωB97M-V": 1.62}, "agreement": "The slab's 4 methods with dispersion span 0.14 eV, or 9% of r²SCAN+rVV10's value.", "zero_point_term_to_add_eV": {"r²SCAN+rVV10": 0.04}}, {"quantity": "saddle's energy from the gas", "definition": "The energy of saddle 1 less that of the reactants apart. It's negative where the saddle lies below the gas's level.", "eV": {"r²SCAN+rVV10": 0.28, "HSE06-D3(BJ)": 0.49, "rev-vdW-DF2": 0.35, "RPBE": 1.24, "ωB97M-V": 0.46}, "agreement": "The slab's 4 methods with dispersion agree on the sign, and span 0.21 eV, or 75% of r²SCAN+rVV10's value. RPBE, without dispersion, has the same sign as r²SCAN+rVV10.", "zero_point_term_to_add_eV": {"r²SCAN+rVV10": 0.2}}, {"quantity": "reverse barrier", "definition": "The energy of saddle 1 less that of intermediate 1. It's the largest such rise on the way back from the path's end. Each method takes its own largest such value, among the sound states that it calculated, so in RPBE and ωB97M-V it's from the path's end to saddle 1.", "eV": {"r²SCAN+rVV10": 0.42, "HSE06-D3(BJ)": 0.42, "rev-vdW-DF2": 0.49, "RPBE": 0.76, "ωB97M-V": 0.37}, "agreement": "The slab's 4 methods with dispersion span 0.12 eV, or 29% of r²SCAN+rVV10's value.", "zero_point_term_to_add_eV": {"r²SCAN+rVV10": -0.05}}, {"quantity": "largest rise", "definition": "Each method's own largest rise from one state to a later one, between the reactants and the products, among the states that it calculated. In r²SCAN+rVV10 it's from the adsorbed complex to the products apart. In r²SCAN+rVV10 its surface after the step lies 2.42 eV above the lowest product found, so a better way to the gas may need up to that much less.", "eV": {"r²SCAN+rVV10": 3.03, "HSE06-D3(BJ)": 2.98, "rev-vdW-DF2": 2.64, "RPBE": 1.88, "ωB97M-V": 2.89}, "agreement": "The slab's 4 methods with dispersion span 0.39 eV, or 13% of r²SCAN+rVV10's value.", "zero_point_term_to_add_eV": {"r²SCAN+rVV10": -0.17}}, {"quantity": "adsorption energy", "definition": "The energy of the adsorbed complex less that of the reactants apart. It's negative where the gas binds, before it reacts. Only places near the reacting sites were searched.", "eV": {"HSE06-D3(BJ)": -1.26, "rev-vdW-DF2": -1.26, "RPBE": -0.65, "ωB97M-V": -1.16}, "zero_point_term_to_add_eV": {"r²SCAN+rVV10": 0.16}}, {"quantity": "reaction energy", "definition": "The energy of the products apart less that of the reactants apart. It's negative where the step releases energy. The surface after was relaxed from this path's end, and may not be in its lowest form.", "eV": {"r²SCAN+rVV10": 1.69, "HSE06-D3(BJ)": 1.72, "rev-vdW-DF2": 1.37, "RPBE": 0.74, "ωB97M-V": 1.73}, "agreement": "The slab's 4 methods with dispersion agree on the sign, and span 0.36 eV, or 21% of r²SCAN+rVV10's value. RPBE, without dispersion, has the same sign as r²SCAN+rVV10.", "zero_point_term_to_add_eV": {"r²SCAN+rVV10": -0.01}}, {"quantity": "reaction energy to the lowest product found", "definition": "The same equation's energy, to the lowest product of a separate search over sites and conformers, which a learned potential proposed and DFT relaxed. No path to that product was calculated. This case's series take this value. Its route or site: over two bonded atoms. In it Al103 is bonded to O95, O84, O89, O131, O124 and F155; Al106 is bonded to F155, O120, O132, O96, O85 and O84; F155 is bonded to Al106 and Al103.", "eV": {"r²SCAN+rVV10": -0.74, "HSE06-D3(BJ)": -0.66, "rev-vdW-DF2": -0.7, "RPBE": -0.83, "ωB97M-V": -0.69}, "agreement": "The slab's 4 methods with dispersion agree on the sign, and span 0.08 eV, or 11% of r²SCAN+rVV10's value. RPBE, without dispersion, has the same sign as r²SCAN+rVV10."}, {"quantity": "reaction energy before anything leaves", "definition": "The energy of the path's end less that of the reactants apart.", "eV": {"r²SCAN+rVV10": -0.06, "HSE06-D3(BJ)": 0.15, "rev-vdW-DF2": -0.07, "RPBE": 0.48, "ωB97M-V": 0.09}, "agreement": "The slab's 4 methods with dispersion disagree on the sign, and span 0.22 eV. RPBE, without dispersion, has the opposite sign to r²SCAN+rVV10.", "zero_point_term_to_add_eV": {"r²SCAN+rVV10": 0.2}}, {"quantity": "desorption energy of what leaves", "definition": "The energy of the products apart less that of the path's end. It includes the surface's relaxation afterwards, and no barrier to it was searched for. In r²SCAN+rVV10 its surface after the step lies 2.42 eV above the lowest product found, so a better way to the gas may need up to that much less.", "eV": {"r²SCAN+rVV10": 1.75, "HSE06-D3(BJ)": 1.57, "rev-vdW-DF2": 1.44, "RPBE": 0.26, "ωB97M-V": 1.64}, "agreement": "The slab's 4 methods with dispersion agree on the sign, and span 0.31 eV, or 18% of r²SCAN+rVV10's value. RPBE, without dispersion, has the same sign as r²SCAN+rVV10.", "zero_point_term_to_add_eV": {"r²SCAN+rVV10": -0.21}}], "rate_constants": {"about": "log₁₀ of rates in s⁻¹ over one saddle at one site, by harmonic transition-state theory. Each takes its method's energies, and r²SCAN+rVV10's quantum vibrations of the atoms that the zero-point terms cover, with those under 50 cm⁻¹ raised to that. The spread is that of the methods with dispersion. It isn't the whole error, since tunnelling, other paths, anharmonic motion and the other atoms' entropy are left out. None is given where a barrier is too low for the theory, or from a molecule that the method binds by under 3kT. They haven't been checked against measurements, and aren't rates of growth or etching.", "tables": [{"of": "From the adsorbed complex over saddle 1. The molecule can desorb instead, so this doesn't rank gases by how readily they react. The products lie above this saddle, so the whole step can be far slower.", "rates": [{"celsius": 25, "log10_per_second": {"r²SCAN+rVV10": -16.5, "HSE06-D3(BJ)": -18.6, "rev-vdW-DF2": -16.3, "RPBE": -20.9, "ωB97M-V": -16.4}, "spread_in_decades": 2.3}, {"celsius": 250, "log10_per_second": {"r²SCAN+rVV10": -4.5, "HSE06-D3(BJ)": -5.7, "rev-vdW-DF2": -4.4, "RPBE": -7.0, "ωB97M-V": -4.4}, "spread_in_decades": 1.3}, {"celsius": 600, "log10_per_second": {"r²SCAN+rVV10": 1.9, "HSE06-D3(BJ)": 1.1, "rev-vdW-DF2": 1.9, "RPBE": 0.4, "ωB97M-V": 1.9}, "spread_in_decades": 0.8}]}, {"of": "Backwards from intermediate 1 over saddle 1. The molecule can desorb instead, so this doesn't rank gases by how readily they react. In ωB97M-V another of the path's rises is larger, so there the step can be slower than this.", "rates": [{"celsius": 25, "log10_per_second": {"r²SCAN+rVV10": 6.6, "HSE06-D3(BJ)": 6.5, "rev-vdW-DF2": 5.3, "RPBE": null, "ωB97M-V": 8.1}, "spread_in_decades": 2.8}, {"celsius": 250, "log10_per_second": {"r²SCAN+rVV10": 9.4, "HSE06-D3(BJ)": 9.4, "rev-vdW-DF2": 8.7, "RPBE": null, "ωB97M-V": 10.3}, "spread_in_decades": 1.6}, {"celsius": 600, "log10_per_second": {"r²SCAN+rVV10": 10.9, "HSE06-D3(BJ)": 10.9, "rev-vdW-DF2": 10.5, "RPBE": null, "ωB97M-V": 11.5}, "spread_in_decades": 1.0}]}]}, "states": {"about": "All of these are r²SCAN+rVV10's, unless a key names another method. An atom's number is its place in the cell, and a bonded neighbour is any atom within about 1.3 times the sum of the covalent radii, which at a saddle can be a mere contact. Energies count from the surface before the step, with any arriving gas far away. An imaginary wavenumber is from DFT's curvature along a direction that the optimiser's model gave, so its size is a lower limit. Stiff vibrations are the harmonic ones above 1300 cm⁻¹, of the atoms around the reacting bonds alone. A slab's gap and edges are those of the whole thin slab at its k-points, surface states and underside included, so they aren't the material's own. Where a molecule has no bound empty level, its LUMO is a state of its box. The dipole is the whole cell's, and is positive where its positive end is on top.", "in_order": [{"state": "the surface before the step", "is": "a minimum", "lengths_Å": {"O113–Al99": 1.94, "O113–Al109": 1.83}, "stiff_vibrations_per_cm": [3836], "bonded_neighbours_Å": {"Al99": "O98 1.88, O85 1.89, O80 1.89, O127 1.93, O120 1.93, O113 1.94", "Al106": "O132 1.82, O120 1.82, O117 1.83, O96 1.91, O85 1.94, O84 1.95", "Al109": "O128 1.82, O123 1.82, O113 1.83, O92 1.91, O88 1.94, O80 1.95", "O113": "H134 0.96, Al109 1.83, Al99 1.94"}, "bader_charges_e": {"Al99": 2.6, "Al106": 2.6, "Al109": 2.6, "O113": -1.44}, "gap_eV": {"r²SCAN+rVV10": 5.0, "HSE06-D3(BJ)": 5.69}, "band_edges_from_the_vacuum_eV": {"r²SCAN+rVV10": {"highest_filled": -5.57, "lowest_empty": -0.57}, "HSE06-D3(BJ)": {"highest_filled": -6.32, "lowest_empty": -0.63}}, "dipole_e_Å": 0.84}, {"state": "the first arriving gas", "is": "a molecule of HF", "lengths_Å": {"F155–H156": 0.92}, "stiff_vibrations_per_cm": [4095], "bonded_neighbours_Å": {"F155": "H156 0.92", "H156": "F155 0.92"}, "bader_charges_e": {"F155": -0.72, "H156": 0.72}, "homo_lumo_gap_eV": {"r²SCAN+rVV10": 9.73, "HSE06-D3(BJ)": 10.74}}, {"state": "the second arriving gas", "is": "a molecule of NH₃", "lengths_Å": {"N157–H158": 1.01}, "stiff_vibrations_per_cm": [1670, 1671, 3475, 3592, 3594], "bonded_neighbours_Å": {"N157": "H160 1.01, H158 1.01, H159 1.01", "H158": "N157 1.01"}, "bader_charges_e": {"N157": -1.05, "H158": 0.35}, "homo_lumo_gap_eV": {"r²SCAN+rVV10": 6.23, "HSE06-D3(BJ)": 6.76}}, {"state": "the adsorbed complex", "is": "a minimum off the path, the lowest that was found with the gas whole, which may lie at another site", "lengths_Å": {"N157–H156": 1.38, "F155–H156": 1.06, "N157–H158": 1.03, "H158–O127": 1.81, "F155–H134": 1.87}, "bonded_neighbours_Å": {"O127": "H150 0.97, Al108 1.82, Al99 1.94", "H134": "O113 0.97", "F155": "H156 1.06", "H156": "F155 1.06", "N157": "H160 1.01, H159 1.01, H158 1.03", "H158": "N157 1.03"}, "bader_charges_e": {"O127": -1.49, "H134": 0.62, "F155": -0.79, "H156": 0.66, "N157": -1.15, "H158": 0.49, "sum over the atoms from the gas": -0.01}, "gap_eV": {"r²SCAN+rVV10": 4.87, "HSE06-D3(BJ)": 5.53}, "dipole_e_Å": 0.82}, {"state": "the path's start", "is": "a minimum", "energy_eV": -1.22, "lengths_Å": {"Al106–F155": 4.05, "N157–H156": 1.45, "O113–H158": 2.34, "F155–H156": 1.03, "N157–H158": 1.02, "O113–Al99": 1.94, "O113–Al109": 1.81}}, {"state": "saddle 1", "is": "a saddle", "energy_eV": 0.28, "lengths_Å": {"Al106–F155": 1.94, "N157–H156": 1.11, "O113–H158": 1.65, "F155–H156": 1.37, "N157–H158": 1.06, "O113–Al99": 2.06, "O113–Al109": 1.84}, "angles_deg": {"H156–F155–Al106": 107, "F155–H156–N157": 169, "H158–N157–H156": 104, "N157–H158–O113": 160, "Al99–O113–H158": 141, "Al109–O113–H158": 126}, "imaginary_wavenumber_per_cm": 153, "bonded_neighbours_Å": {"Al99": "O85 1.80, O98 1.85, O80 1.87, O120 1.89, O127 2.03, O113 2.06", "Al106": "O117 1.74, O132 1.75, O120 1.76, F155 1.94, Al64 3.16", "Al109": "O128 1.82, O123 1.82, O113 1.84, O92 1.90, O80 1.92, O88 1.94", "O113": "H134 0.97, Al109 1.84, Al99 2.06", "F155": "Al106 1.94", "H156": "N157 1.11", "N157": "H159 1.01, H160 1.01, H158 1.06, H156 1.11", "H158": "N157 1.06"}, "bader_charges_e": {"Al99": 2.6, "Al106": 2.6, "Al109": 2.6, "O113": -1.44, "F155": -0.86, "H156": 0.59, "N157": -1.15, "H158": 0.54}, "gap_eV": {"r²SCAN+rVV10": 4.25, "HSE06-D3(BJ)": 4.88}, "dipole_e_Å": 1.23, "other_bonds_since_the_reactants": "O84–Al106, O85–Al106 and O96–Al106 parted"}, {"state": "intermediate 1", "is": "a minimum", "energy_eV": -0.14, "lengths_Å": {"Al106–F155": 1.7, "N157–H156": 1.02, "O113–H158": 1.5, "F155–H156": 1.83, "N157–H158": 1.08, "O113–Al99": 2.01, "O113–Al109": 1.83}, "bonded_neighbours_Å": {"Al99": "O85 1.80, O98 1.85, O80 1.91, O120 1.98, O113 2.01, O127 2.04", "Al106": "F155 1.70, O117 1.73, O132 1.74, O120 1.76", "Al109": "O123 1.82, O128 1.83, O113 1.83, O92 1.90, O80 1.91, O88 1.93", "O113": "H134 0.98, Al109 1.83, Al99 2.01", "F155": "Al106 1.70", "H156": "N157 1.02", "N157": "H160 1.01, H156 1.02, H159 1.05, H158 1.08", "H158": "N157 1.08"}, "bader_charges_e": {"Al99": 2.6, "Al106": 2.59, "Al109": 2.6, "O113": -1.45, "F155": -0.89, "H156": 0.49, "N157": -1.18, "H158": 0.56}, "gap_eV": {"r²SCAN+rVV10": 4.2, "HSE06-D3(BJ)": 4.89}, "dipole_e_Å": 1.05, "other_bonds_since_the_reactants": "O84–Al106, O85–Al106 and O96–Al106 parted"}, {"state": "saddle 2", "is": "a saddle", "energy_eV": -0.01, "lengths_Å": {"Al106–F155": 1.7, "N157–H156": 1.02, "O113–H158": 1.18, "F155–H156": 1.88, "N157–H158": 1.31, "O113–Al99": 2.28, "O113–Al109": 1.87}, "angles_deg": {"H156–F155–Al106": 104, "F155–H156–N157": 151, "H158–N157–H156": 109, "N157–H158–O113": 174, "Al99–O113–H158": 143, "Al109–O113–H158": 127}, "imaginary_wavenumber_per_cm": 223, "stiff_vibrations_per_cm": [1475, 1602, 1672, 1755, 3316, 3355, 3519, 3601], "bonded_neighbours_Å": {"Al99": "O85 1.75, O98 1.81, O80 1.88, O120 1.93, O127 2.06, O113 2.28", "Al106": "F155 1.70, O117 1.73, O132 1.75, O120 1.75", "Al109": "O128 1.82, O123 1.82, O113 1.87, O92 1.90, O80 1.91, O88 1.93", "O113": "H134 0.99, H158 1.18, Al109 1.87, Al99 2.28", "F155": "Al106 1.70", "H156": "N157 1.02", "N157": "H160 1.01, H159 1.01, H156 1.02, H158 1.31", "H158": "O113 1.18, N157 1.31"}, "bader_charges_e": {"Al99": 2.6, "Al106": 2.6, "Al109": 2.6, "O113": -1.41, "F155": -0.89, "H156": 0.47, "N157": -1.13, "H158": 0.6}, "gap_eV": {"r²SCAN+rVV10": 4.22, "HSE06-D3(BJ)": 4.93}, "dipole_e_Å": 1.03, "other_bonds_since_the_reactants": "O84–Al106, O85–Al106 and O96–Al106 parted"}, {"state": "the path's end", "is": "a minimum", "energy_eV": -0.06, "lengths_Å": {"Al106–F155": 1.7, "N157–H156": 1.02, "O113–H158": 1.03, "F155–H156": 1.88, "N157–H158": 1.63, "O113–Al99": 2.45, "O113–Al109": 1.9}, "stiff_vibrations_per_cm": [1631, 1664, 1682, 2577, 3258, 3363, 3533, 3595], "bonded_neighbours_Å": {"Al99": "O85 1.74, O98 1.79, O80 1.87, O120 1.92, O127 2.07", "Al106": "F155 1.70, O117 1.73, O132 1.74, O120 1.75", "Al109": "O128 1.82, O123 1.82, O92 1.90, O113 1.90, O80 1.91, O88 1.92", "O113": "H134 0.99, H158 1.03, Al109 1.90", "F155": "Al106 1.70", "H156": "N157 1.02", "N157": "H159 1.01, H160 1.01, H156 1.02", "H158": "O113 1.03"}, "bader_charges_e": {"Al99": 2.6, "Al106": 2.6, "Al109": 2.6, "O113": -1.39, "F155": -0.89, "H156": 0.45, "N157": -1.11, "H158": 0.64}, "gap_eV": {"r²SCAN+rVV10": 4.18, "HSE06-D3(BJ)": 4.9}, "dipole_e_Å": 1.01, "other_bonds_since_the_reactants": "O84–Al106, O85–Al106 and O96–Al106 parted"}, {"state": "the surface after the step", "is": "a minimum", "lengths_Å": {"Al106–F155": 1.67}, "bonded_neighbours_Å": {"Al99": "O85 1.75, O98 1.78, O80 1.89, O120 1.89, O127 1.99", "Al106": "F155 1.67, O132 1.73, O117 1.75, O120 1.76", "Al109": "O123 1.79, O128 1.79, O88 1.80, O92 1.85, O80 1.86", "F155": "Al106 1.67"}, "bader_charges_e": {"Al99": 2.59, "Al106": 2.6, "Al109": 2.58, "F155": -0.9}, "gap_eV": {"r²SCAN+rVV10": 4.51, "HSE06-D3(BJ)": 5.36}, "band_edges_from_the_vacuum_eV": {"r²SCAN+rVV10": {"highest_filled": -5.64, "lowest_empty": -1.13}, "HSE06-D3(BJ)": {"highest_filled": -6.44, "lowest_empty": -1.08}}, "dipole_e_Å": 0.44, "other_bonds_since_the_reactants": "O84–Al106, O85–Al106 and O96–Al106 parted"}, {"state": "the first leaving gas", "is": "a molecule of H₂O", "lengths_Å": {"O113–H158": 0.96}, "stiff_vibrations_per_cm": [1642, 3810, 3913], "bonded_neighbours_Å": {"O113": "H158 0.96, H134 0.96", "H158": "O113 0.96"}, "bader_charges_e": {"O113": -1.14, "H158": 0.57}, "homo_lumo_gap_eV": {"r²SCAN+rVV10": 7.22, "HSE06-D3(BJ)": 7.97}}, {"state": "the second leaving gas", "is": "a molecule of NH₃", "lengths_Å": {"N157–H156": 1.01}, "stiff_vibrations_per_cm": [1669, 1669, 3474, 3591, 3592], "bonded_neighbours_Å": {"H156": "N157 1.01", "N157": "H156 1.01, H160 1.01, H159 1.01"}, "bader_charges_e": {"H156": 0.35, "N157": -1.05}, "homo_lumo_gap_eV": {"r²SCAN+rVV10": 6.23, "HSE06-D3(BJ)": 6.76}}]}, "structures": {"about": "Positions in Å of the reacting groups and the atoms that hold them, with the vacuum along +z. The minima and saddles are r²SCAN+rVV10's. The slab is periodic in its plane, so two bonded atoms may be printed a cell apart.", "the path's start": "Al64 0.00 0.00 9.16; O80 3.86 1.67 10.46; O84 0.28 -1.43 10.45; O85 1.11 0.96 10.47; O88 4.69 4.07 10.47; O92 2.19 3.58 10.49; O96 -1.39 0.49 10.47; O98 3.11 -1.09 10.45; Al99 2.69 0.49 11.39; Al106 -0.01 0.02 11.74; Al109 3.56 3.08 11.73; O113 2.44 1.96 12.62; O117 -1.16 -1.08 12.58; O120 1.53 -0.46 12.57; O123 5.12 2.67 12.55; O127 4.08 -0.02 12.60; O128 3.16 4.59 12.66; O132 -0.42 1.56 12.63; H134 2.79 1.58 13.44; F155 2.15 0.49 15.13; H156 1.70 1.40 15.25; N157 1.10 2.72 15.24; H158 1.28 3.10 14.31; H159 0.10 2.65 15.35; H160 1.46 3.37 15.94", "saddle 1": "Al64 -0.01 0.00 9.33; O80 3.87 1.67 10.46; O84 0.29 -1.48 10.45; O85 1.13 1.01 10.49; O88 4.69 4.07 10.47; O92 2.19 3.58 10.50; O96 -1.43 0.49 10.48; O98 3.13 -1.10 10.44; Al99 2.67 0.49 11.27; Al106 0.00 0.06 12.48; Al109 3.57 3.09 11.71; O113 2.54 1.95 12.72; O117 -1.26 -1.14 12.61; O120 1.66 -0.50 12.52; O123 5.13 2.67 12.55; O127 4.12 -0.01 12.61; O128 3.15 4.59 12.66; O132 -0.43 1.75 12.63; H134 3.17 1.41 13.23; F155 0.10 0.02 14.42; H156 0.60 1.24 14.82; N157 1.08 2.24 14.94; H158 1.67 2.34 14.07; H159 0.38 2.96 14.95; H160 1.65 2.29 15.78", "saddle 2": "Al64 -0.01 0.01 9.36; O80 3.85 1.67 10.49; O84 0.31 -1.50 10.41; O85 1.16 1.05 10.44; O88 4.70 4.07 10.47; O92 2.20 3.59 10.52; O96 -1.47 0.50 10.41; O98 3.11 -1.12 10.46; Al99 2.61 0.45 11.22; Al106 0.02 0.00 13.22; Al109 3.59 3.11 11.72; O113 2.59 2.02 12.87; O117 -1.20 -1.13 12.76; O120 1.64 -0.39 12.67; O123 5.15 2.67 12.55; O127 4.09 0.02 12.59; O128 3.17 4.61 12.66; O132 -0.37 1.62 12.68; H134 3.18 1.30 13.20; F155 0.09 0.07 14.91; H156 0.88 1.74 15.25; N157 1.32 2.61 14.93; H158 2.01 2.36 13.84; H159 0.61 3.23 14.57; H160 1.84 3.06 15.68", "the path's end": "Al64 -0.01 0.01 9.36; O80 3.84 1.67 10.51; O84 0.32 -1.50 10.41; O85 1.16 1.04 10.42; O88 4.70 4.08 10.47; O92 2.21 3.59 10.51; O96 -1.46 0.50 10.42; O98 3.12 -1.13 10.45; Al99 2.61 0.42 11.17; Al106 0.04 0.04 13.21; Al109 3.59 3.13 11.72; O113 2.62 2.08 12.97; O117 -1.18 -1.11 12.75; O120 1.65 -0.35 12.64; O123 5.15 2.68 12.54; O127 4.07 0.05 12.58; O128 3.17 4.62 12.66; O132 -0.40 1.65 12.71; H134 3.15 1.29 13.25; F155 0.14 0.03 14.90; H156 0.95 1.66 15.40; N157 1.40 2.57 15.25; H158 2.13 2.43 13.80; H159 0.67 3.26 15.30; H160 2.03 2.74 16.03"}, "notes_on_the_results": {"doubts": ["Another proposed path, which might be lower, came to nothing in DFT. It reacted in another way first.", "On this path Al106 moves by 1.5 Å and parts from O96, O85 and O84, so the values include pulling it from its site. The molecule may split more easily in another way."]}, "run_times": ["search for the step's paths with the learned potential PET-MAD and D3(BJ) (160 atoms): 7,904 s on 16 vCPUs (AMD EPYC).", "starts for a second search with the learned potential PET-MAD and D3(BJ) (160 atoms): 515 s on 8 vCPUs (AMD EPYC).", "searches for saddles and their ends with a learned potential, and not DFT (160 atoms): 99 s on one shared H100.", "single points on a second search's paths with the learned potential PET-MAD and D3(BJ) (160 atoms): 462 s on 4 vCPUs (AMD EPYC).", "r²SCAN+rVV10 relaxation, with the learned potential PET-MAD choosing the steps, 14 runs (153 to 160 atoms): 34 to 155 s each on 16 vCPUs (AMD EPYC, Intel Xeon).", "r²SCAN+rVV10 single point, with a search for lower electronic states, 19 runs (153 to 160 atoms): 43 to 180 s each on 16 vCPUs (AMD EPYC, Intel Xeon).", "r²SCAN+rVV10 relaxation of a molecule in the DFT code, with the learned potential PET-MAD choosing the steps, 5 runs (2 to 4 atoms): 11 to 33 s each on 8 vCPUs (AMD EPYC, Intel Xeon).", "r²SCAN+rVV10 single point of a molecule in the DFT code, with a search for lower electronic states, 5 runs (2 to 4 atoms): 17 to 22 s each on 8 vCPUs (AMD EPYC).", "r²SCAN+rVV10 search for saddles and their ends in the DFT code, with the learned potential PET-MAD choosing the steps (160 atoms): 3,395 s on 16 vCPUs (Intel Xeon).", "search for the lowest product with the learned potential PET-MAD and D3(BJ), 2 runs (156 to 160 atoms): 573 to 688 s each on 16 vCPUs (AMD EPYC, Intel Xeon).", "first guesses at the step's saddles with the learned potential PET-MAD and D3(BJ) (156 atoms): 247 s on 16 vCPUs (Intel Xeon).", "relaxations with a learned potential, and not DFT (153 atoms): 29 s on one shared H100.", "checks of the proposed structures with the learned potential PET-MAD and D3(BJ) (156 atoms): 41 s on 8 vCPUs (Intel Xeon).", "relaxations with the learned potential PET-MAD and D3(BJ) (153 atoms): 83 s on 8 vCPUs (AMD EPYC).", "rev-vdW-DF2 single point, with a search for lower electronic states, 3 runs (153 to 160 atoms): 35 to 68 s each on 16 vCPUs (AMD EPYC, Intel Xeon).", "RPBE single point, with a search for lower electronic states, 3 runs (153 to 160 atoms): 22 to 89 s each on 16 vCPUs (AMD EPYC, Intel Xeon, Intel Xeon Platinum 8259CL).", "HSE06-D3(BJ) single point, with a search for lower electronic states, 2 runs (153 to 160 atoms): 262 to 277 s each on 16 vCPUs (AMD EPYC, Intel Xeon).", "ωB97M-V single point, with a search for lower electronic states, 2 runs (153 to 160 atoms): 388 to 696 s each on 16 vCPUs (AMD EPYC, Intel Xeon 6975P-C).", "rev-vdW-DF2 single point of a molecule in the DFT code, with a search for lower electronic states, 4 runs (2 to 4 atoms): 9 to 15 s each on 8 vCPUs (AMD EPYC).", "RPBE single point of a molecule in the DFT code, with a search for lower electronic states, 4 runs (2 to 4 atoms): 6 to 11 s each on 8 vCPUs (AMD EPYC).", "HSE06-D3(BJ) single point of a molecule in the DFT code, with a search for lower electronic states, 4 runs (2 to 4 atoms): 10 to 17 s each on 8 vCPUs (AMD EPYC).", "ωB97M-V single point of a molecule in the DFT code, with a search for lower electronic states, 4 runs (2 to 4 atoms): 30 to 43 s each on 8 vCPUs (AMD EPYC).", "HSE06-D3(BJ) single point, with a search for lower electronic states (154 atoms): 13 s on one H200.", "ωB97M-V single point, with a search for lower electronic states (154 atoms): 20 s on one H200.", "rev-vdW-DF2 single points on 5 structures in the DFT code, with a search for lower electronic states (160 atoms): 199 s on 16 vCPUs (AMD EPYC).", "RPBE single points on 5 structures in the DFT code, with a search for lower electronic states (160 atoms): 117 s on 16 vCPUs (AMD EPYC).", "HSE06-D3(BJ) single points on 5 structures in the DFT code, with a search for lower electronic states (160 atoms): 816 s on 16 vCPUs (AMD EPYC).", "ωB97M-V single points on 5 structures in the DFT code, with a search for lower electronic states (160 atoms): 7,205 s on 16 vCPUs (Intel Xeon).", "r²SCAN+rVV10 force constants by finite differences in the DFT code, 7 runs (153 to 160 atoms): 162 to 3,053 s each on 16 vCPUs (AMD EPYC, Intel Xeon).", "r²SCAN+rVV10 force constants by finite differences in the DFT code, 4 runs (2 to 4 atoms): 25 to 72 s each on 8 vCPUs (AMD EPYC)."]}